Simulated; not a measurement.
{"defect": "a vacancy of O", "passivant": "2 F", "place": "0.8 Å into the Si from interface 1, Si(001) under SiO₂", "stack": "SiO₂ on Si(001) (model 2)", "series": ["the passivants of one O vacancy (at O238, a vacancy of O) in a stack of SiO₂ on Si(001) (model 2), by the passivant", "2 F at the O vacancy of amorphous SiO₂ in a stack of SiO₂ on Si(001) (model 2), by its depth at interface 1, Si(001) under SiO₂"], "model": "The clean cell has 257 atoms and is 12.2 × 12.2 Å in the plane. It repeats 18 Å of Si and 12 Å of amorphous SiO₂, with no vacuum. In the plane the Si has r²SCAN's lattice constant (a = 5.444 Å). The film is one small, fully bonded network of about 2.2 g/cm³, which stands in for the glass. The channel's atoms with one, two and three bonds to O number 5, 4 and 3 at interface 1, and 3, 4 and 5 at interface 2. The cell is one of 48 networks that were annealed by switching bonds under a model of springs, with six H atoms on chosen sorts of site. The learned potential PET-MAD relaxed the lowest, and r²SCAN chose among eight for a low energy, a clean gap, a small field in the channel and a usual density. The cell was aged until 47 anneals and pushes with PET-MAD proposed nothing that r²SCAN put 0.01 eV lower. r²SCAN then relaxed its atoms and its period. A real interface has many local structures, and this is only one.", "method": "Plane-wave PAW DFT in our DFT code, with waves that fade out about a cutoff of 510 eV and end at 561, the one k-point (¼, ¼, ¼) and 0.01 eV of Gaussian smearing. The meta-GGA r²SCAN and the screened hybrid HSE06 each relaxed all the atoms, at a fixed lattice. The learned potential PET-MAD, which knows no charge, relaxed 46 starts of the bare defect and 54 with the passivant, and proposed their forms. Rough neutral single points, and then the relaxed states' orbitals, suggested which charges could be stable with the Fermi level between about -1.6 and 2.7 eV on HSE06's scale below. No charge past ±4 was tried, nor past ±2 in a cell that differs from the clean one only by an O atom or an added H. r²SCAN relaxed the likeliest forms, and any that were built by rule, with the charge +2, +1, 0, −1 or −2 when bare and +2, +1 or 0 with the passivant. In each charge that the bare defect or the passivated one held, it also relaxed any new form among the lowest two that another learned potential found from those forms and 32 or more distortions. For the bare and the passivated defect that search had two rounds, whose starts and forms are counted together, repeats included. The second had more and other distortions, and handed up to twice as many forms to r²SCAN. HSE06 relaxed the lowest of them, and further starts. Each charge's lowest state was then solved again with a free spin and a search for lower electronic states. A charge counts only if it stays at the defect, and its periodic images are removed by this study's own solution of Komsa and Pasquarello's model for layered dielectrics. The single points are only of the charges that HSE06 holds. So small a cell can't show a shallow level. A layer's band edges are calculated apart, in the same functional on a k-mesh, and lined up by the potential at its inner atoms. They are the bulk material's, and lack a thin layer's confinement, though a monolayer's are those of the lone sheet. A crystal's have r²SCAN's shift from spin–orbit coupling, which nothing else has, and a glass's lie in the tails of its bands. No energy has vibrations or temperature.", "known_errors": "Against 10 measured activation energies of H₂'s reaction with dangling bonds and of the H's loss, with zero-point terms, HSE06 was 0.35 eV off on average (16% of their size). That missed our marks, but beat predicting no change between like cases. The others' mean misses were: HISS 0.36 eV (17%), r²SCAN 0.39 eV (18%). At the Si and Ge of a channel, its barriers counted from H₂ in the gas were on average 0.33 eV too low (21%), and its energies to free an H atom 0.48 eV too high (18%). Some of the measured barriers count from H₂ dissolved in the oxide, which could move that first error by 0.1 eV (6%) either way. Those are all in Si, SiGe, SiC or SiO₂, and no other material's, passivant's or step's energy was checked. r²SCAN's anharmonic X–H stretches were on average 2.6% from 12 measured ones, some of them on free surfaces. That failed our check, as it did no better between like cases than predicting no change. Against 10 measured levels of dangling bonds at Si and SiC under SiO₂, HSE06 was 0.58 eV off on average (28% of the gap). That failed our check, as it did no better between like cases than predicting no change. On Si its +1/0 levels were on average 0.31 eV too low (28%), and its 0/−1 levels 0.13 eV too high (12%). On SiC those of a C adatom over a second-layer C, which may not be the measured centre, were 2.01 eV too high (62%). Against 46 measured levels of main-group defects in bulk crystals, placed in the middle of such stacks' channels, HSE06 gave a value for 43, and was 0.13 eV off on average (7% of the gap). That missed our marks, but beat predicting no change between like cases. Against 24 measured levels of transition metals placed likewise, HSE06 was 0.18 eV off on average (13% of the gap). That passed our check. Against 9 measured levels in insulators, which are less surely assigned, HSE06 gave a value for 7, and was 0.54 eV off on average (8% of the insulator's calculated gap), mostly too low. That missed our marks, but beat predicting no change between like cases. Against 36 measured valence offsets at insulators, HSE06 was 0.73 eV off on average (36% of their size), mostly too low. That missed our marks, but beat predicting no change between like cases. HSE06's isotropic hyperfine couplings were a median of 22% from 9 measured ones. That missed our marks, but beat predicting no change between like cases. This stack's HSE06 barrier for holes from Si into amorphous SiO₂, as a mean over its interfaces, is 0.73 eV (16%) under the median of 4 laboratories' measurements. This stack's HSE06 barrier for electrons from the valence edge of Si into amorphous SiO₂, as a mean over its interfaces, is 0.51 eV (12%) under the median of 2 laboratories' measurements. A 4×4 k-mesh moved r²SCAN's formation energies of seven defects by up to 0.03 eV (about 1%) in a stack on Si that is 12 Å wide, and a Si vacancy's by 0.18 eV (about 5%) in one of 11 Å. The search for forms had one round unless the method says two, and it can miss a lower one, above all in a glass. After one round, a harder search put some charge over 0.1 eV lower in r²SCAN in 18 of 70 random defects, by 0.55 eV on average (19% of those formation energies) and up to 1.3. After two, a third round did so in 8 of 50 others, by 0.47 eV on average (23% of those formation energies) and up to 1.0. A state with fewer than two unpaired electrons had our DFT code's light search for lower electronic states, and its standard one lowered none of 180 such states. In 139 defects, VASP's r²SCAN levels on the same structures differed by 0.02 eV on average (0.8% of the first layer's HSE06 gap). In 73 cases drawn at random, a wider search from another seed found a passivated form over 0.1 eV lower in r²SCAN for 21, by up to 3.44 eV (74% of its binding energy). In 69 cases, VASP's r²SCAN binding energy on the same structures differed by 0.03 eV on average (0.5%).", "notes": ["The lone interstitial: In HSE06's charge +1 it brings the new bonds Si74–F258 and Si85–F258. In HSE06's charge −1 it brings the new bond Si54–F258.", "Bare: Other charges were tried only in r²SCAN, which gave none that HSE06 took up. This cell can't show a shallow level.", "With the passivant: Other charges were tried only in r²SCAN, which gave none that HSE06 took up. This cell can't show a shallow level.", "The interstitial F that some binding energies count from isn't at the named place in every charge. In HSE06 its charge −1 lies 8.9 Å into the Si."], "conventions": "Edges, levels and orbitals count from each functional's own valence edge of Si, where that layer comes nearest to the bare defect, though a lone interstitial inside that layer counts from the edge at its own place. A built-in field makes that edge vary with depth, which moves any energy that changes the charge. A binding energy is what it takes to remove the passivant, and a reaction energy is negative where passivation gives energy off. An energy at an edge or at mid-gap has the Fermi level there in Si, and each defect in its lowest held charge. Atoms keep their numbers in the clean stack, added ones follow those, and z runs across the layers. Each near atom is at its periodic image nearest the defect, so a bond may cross the cell's edge. An IAO charge is an atom's charge in our DFT code's intrinsic atomic orbitals.", "band_edges_eV": {"HSE06": {"Si": {"valence": 0.0, "conduction": 1.13}, "amorphous SiO₂": {"valence": -3.76, "conduction": 3.71}}, "HISS": {"Si": {"valence": 0.0, "conduction": 1.41}, "amorphous SiO₂": {"valence": -4.24, "conduction": 4.3}}, "TASK": {"Si": {"valence": 0.0, "conduction": 1.0}, "amorphous SiO₂": {"valence": -3.48, "conduction": 5.02}}, "r²SCAN": {"Si": {"valence": 0.0, "conduction": 0.76}, "amorphous SiO₂": {"valence": -3.16, "conduction": 3.2}}, "G₀W₀ from HSE06, in the bulk crystal, on HSE06's scale, with no like correction to the defect's levels": {"known_error": "G₀W₀'s edges aren't shown to be better than the hybrids'. It has no vertex terms or vibrations, its gap of Si is 1.41 eV, or 26% over the 1.12 measured at room temperature, and a start from r²SCAN made seven crystals' gaps 6 to 15% narrower.", "Si": {"valence": -0.55, "conduction": 0.86}}}, "binding_energy_eV": {"against 2 free F atoms": {"with both in charge 0": {"HSE06": 8.73, "HISS": 8.96, "r²SCAN": 9.24}, "at the valence edge": {"HSE06": 8.73, "HISS": 8.96, "r²SCAN": 9.24}, "at mid-gap": {"HSE06": 8.73, "HISS": 8.96, "r²SCAN": 9.24}, "at the conduction edge": {"HSE06": 8.73, "HISS": 8.96, "r²SCAN": 9.24}}, "against 2 separate atoms of interstitial F, as found at one place 7.2 Å into the Si": {"at the valence edge, where HSE06 gives that the charge +1": {"HSE06": 2.53, "r²SCAN": 3.12}, "at mid-gap, where HSE06 gives that the charge +1": {"HSE06": 3.65, "r²SCAN": 3.88}, "at the conduction edge, where HSE06 gives that the charge −1": {"HSE06": 3.35, "r²SCAN": 3.66}}}, "reaction_energy_at_mid-gap_eV": {"exchanging atoms with F₂ molecules": {"HSE06": -7.17, "HISS": -7.66, "r²SCAN": -7.53}, "from 2 HF, giving off H₂": {"HSE06": -1.36, "HISS": -1.58, "r²SCAN": -1.9}}, "effect on the gap of Si": {"bare, it is neutral across the gap; with the passivant, it is neutral across the gap": ["HSE06", "HISS", "r²SCAN"]}, "lowest_held_charges_as_the_Fermi_level_rises_through_that_gap": {"bare": {"HSE06": ["0"], "HISS": ["0"], "TASK": ["0"], "r²SCAN": ["0"]}, "passivated": {"HSE06": ["0"], "HISS": ["0"], "r²SCAN": ["0"]}}, "charge_transition_levels_eV": {"bare": "No deep level was found.", "passivated": "No deep level was found."}, "agreement_of_the_functionals": {"spread_of_the_binding_energy_at_mid-gap": "0.51 eV, or 6% of HSE06's binding energy", "all_give_the_reaction_with_the_elements_one_sign": true, "all_give_one_effect_on_the_gap": true}, "bare_at_mid-gap_in_HSE06": [{"charge": "0", "net_spin_moment_mu_B": 0, "atoms": [{"atom": "Si5", "bonds_angstrom": {"O226": 1.641, "Si111": 2.443, "Si128": 2.445, "Si120": 2.478}, "bond_angles_degrees": [98.3, 110.1, 110.7, 111.8, 112.5, 112.8], "iao_charge": 0.57, "iao_charge_in_the_clean_stack": 1.03}, {"atom": "Si128", "bonds_angstrom": {"Si131": 2.334, "Si119": 2.346, "Si114": 2.385, "Si5": 2.445}, "bond_angles_degrees": [94.9, 98.4, 105.4, 108.9, 113.0, 136.3], "iao_charge": -0.15, "iao_charge_in_the_clean_stack": 0.49}], "distances_across_the_defect_angstrom": {"Si5–Si128": 2.45}, "new_bonds_angstrom": {"Si5–Si128": 2.45}, "largest_move_of_a_host_atom_angstrom": {"within 5 Å": 0.74, "beyond": 0.49}, "included_correction_for_periodic_images_eV": 0.0}], "passivated_in_HSE06": [{"charge": "0", "net_spin_moment_mu_B": 0, "atoms": [{"atom": "F258", "bonds_angstrom": {"Si5": 1.635}, "iao_charge": -0.56}, {"atom": "F259", "bonds_angstrom": {"Si128": 1.628}, "iao_charge": -0.54}, {"atom": "Si5", "bonds_angstrom": {"O226": 1.624, "F258": 1.635, "Si120": 2.408, "Si111": 2.412}, "bond_angles_degrees": [89.9, 98.9, 101.1, 115.8, 118.1, 122.3], "iao_charge": 1.04, "iao_charge_in_the_clean_stack": 1.03}, {"atom": "Si128", "bonds_angstrom": {"F259": 1.628, "Si131": 2.31, "Si119": 2.342, "Si114": 2.343}, "bond_angles_degrees": [104.6, 106.6, 106.6, 107.3, 113.9, 117.3], "iao_charge": 0.53, "iao_charge_in_the_clean_stack": 0.49}], "distances_across_the_defect_angstrom": {"Si5–Si128": 3.98}, "new_bonds_angstrom": {"Si5–F258": 1.64, "Si128–F259": 1.63}, "largest_move_of_a_host_atom_angstrom": {"within 5 Å": 0.79, "beyond": 0.2}, "included_correction_for_periodic_images_eV": 0.0, "near_atoms_angstrom": {"Si5": [-0.6, 0.96, -0.43], "F259": [0.61, -1.34, 0.38], "O226": [-0.66, 0.76, 1.18], "Si111": [1.56, 1.28, -1.45], "F258": [-0.91, 2.56, -0.57], "Si128": [1.05, -2.67, -0.46], "Si120": [-2.49, 0.11, -1.65], "Si153": [-1.64, 1.5, 2.23], "Si109": [-1.56, -1.62, -2.94], "Si119": [-0.85, -3.41, -1.59], "Si114": [2.92, -2.09, -1.76], "O211": [-1.91, 3.03, 1.84], "Si101": [0.97, 3.29, -2.68], "Si107": [-2.76, 2.15, -2.81], "Si131": [1.87, -4.17, 1.09], "O191": [0.88, -4.16, 2.37], "Si100": [-0.85, 2.67, -4.11], "Si157": [-1.33, 4.53, 1.97], "Si117": [-3.37, 3.94, -1.3], "Si112": [0.33, 5.26, -1.43], "Si147": [-1.72, 5.35, -0.19]}}], "higher_forms_with_the_passivant": {"charge 0": {"r²SCAN": [{"eV_higher": 0.39, "net_spin_moment_mu_B": 0, "new_bonds_angstrom": {"Si5–F259": 1.62, "Si128–F258": 1.65}}]}}, "charges_tried_and_not_held_with_the_passivant": {"r²SCAN": {"+2": "a hole lay in the stack's own filled states, wholly or in part", "+1": "a hole lay in the stack's own filled states, wholly or in part"}}, "run_times": ["r²SCAN relaxation in our DFT code, 36 runs (256 to 258 atoms): 60 to 428 s each on 16 vCPUs (AMD EPYC, AMD EPYC 9755, Intel Xeon, Intel Xeon 6975P-C).", "search of the defect's forms with the learned potential PET-MAD, 6 runs (256 to 258 atoms): 262 to 570 s each on 16 vCPUs (AMD EPYC).", "r²SCAN single point with a search for lower states in our DFT code, 5 runs (256 to 258 atoms): 96 to 287 s each on 16 vCPUs (AMD EPYC, Intel Xeon).", "r²SCAN rough single points on the proposed forms in our DFT code, 9 runs (256 to 258 atoms): 23 to 215 s each on 16 vCPUs (AMD EPYC, Intel Xeon).", "relaxations with a learned potential, and not DFT, 8 runs (256 to 258 atoms): 4 to 12 s each on one shared H100.", "HSE06 relaxation in our DFT code (257 atoms): 22 s on one H200.", "HSE06 single point with a search for lower states in our DFT code (257 atoms): 37 s on one H200.", "HSE06 relaxation in our DFT code, 6 runs (256 to 258 atoms): 215 to 648 s each on 16 vCPUs (AMD EPYC).", "HSE06 single point with a search for lower states in our DFT code, 5 runs (256 to 258 atoms): 448 to 721 s each on 32 vCPUs (AMD EPYC).", "HISS single point with a search for lower states in our DFT code, 2 runs (256 to 258 atoms): 455 to 794 s each on 32 vCPUs (AMD EPYC, Intel Xeon).", "HISS single point with a search for lower states in our DFT code (257 atoms): 46 s on one H200.", "TASK single point with a search for lower states in our DFT code, 2 runs (256 to 257 atoms): 110 to 122 s each on 16 vCPUs (AMD EPYC)."]}